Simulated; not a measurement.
{"formula": "SrRuOsP2", "space_group": "I-4m2", "property": "Mössbauer parameters", "of": {"nucleus": "99Ru"}, "method": {"name": "r²SCAN", "program": "dft", "known_error": "In our tests its isomer shifts missed 11 measured ones by 0.06 mm/s on average, of a range of 1.9."}, "notes": ["The parameters are for atoms at rest. Velocities are for the γ ray of 89.4 keV. The coupling is eQVzz, for the excited level's tabulated quadrupole moment Q of +231 mb (Stone, IAEA, INDC(NDS)-0833, 2021).", "The isomer shift is against Ru metal, from the density at the nucleus by a straight line that is fitted to the measured shifts of 11 sites. Four of those are complex ions, which we calculated in salts of our own choice. We haven't compared this nucleus's calculated couplings with measured ones.", "Spin–orbit coupling is left out, which can move the gradients at and beside Os. In our tests it moved some heavy elements' by next to nothing, and Bi's in Bi₂Se₃ by over half."], "values": {"sites": {"Ru": {"isomer_shift_mm_per_s": -0.45, "quadrupole_coupling_mm_per_s": 0.43, "Vzz_1e21_V_per_m2": 5.55, "asymmetry": 0, "Vzz_axis": "along c"}}}, "structure": {"cell": {"a": 4.045, "c": 11.337}, "sites": [["Sr", "2a", 0, 0, 0], ["Ru", "2c", 0, 0.5, 0.25], ["Os", "2d", 0, 0.5, 0.75], ["P", "4e", 0, 0, 0.35]], "relaxed_in": "r²SCAN", "starting_structure": "a calculated one from the Alexandria database"}, "ground_state": {"method": "r²SCAN", "program": "dft", "energy_above_hull_meV_per_atom": 0, "magnetic_order": "none"}, "notes_on_the_results": {"notes": ["By Löwdin's projections, Ru's d orbitals hold 7.54 electrons, and dxy + dx²−y² − (dxz + dyz)/2 − dz² is −0.28, with z along the axis of Vzz. These counts move charge from anions to cations, so they compare only between sites with like neighbours, and to about 0.03 electron. A positive imbalance makes Vzz more positive, but uneven p orbitals, which aren't counted, often outweigh it."]}, "run_times": {"this_property": ["r²SCAN single point with electric field gradients, 2 runs (5 atoms): 31 s (2,048 k-points) and 55 s (4,000 k-points) on 4 vCPUs (Intel Xeon).", "r²SCAN single point (5 atoms, 864 k-points): 20 s on 4 vCPUs (Intel Xeon).", "Together these used 7.1 vCPU-minutes."]}}